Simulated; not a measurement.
{"formula": "Sc2Co2Ge2C", "space_group": "C2/m", "property": "orbital make-up of the electronic states", "method": {"name": "r²SCAN, with Löwdin's projections of the states", "program": "our DFT code", "known_error": "In our tests on 61 crystals, our DFT code and VASP agreed within 0.05 eV on a centre and 1 point on a share nine times in ten, but another choice of orbitals often changes a share by 10 to 60% of itself, and typically moves a centre by 0.1 eV, or by 0.3 for an early metal's d and 0.7 for a metal's p."}, "notes": ["Our DFT code projects the states on free atoms' orbitals, made orthogonal by Löwdin's method, and our own script averages over energy, so counts and shares are approximate.", "A shell's centre is the mean energy of the middle 80% of its filled states, over all its element's atoms, and its marks are the means around their 10% and 90% points. Its count includes its share of the bonds, so a formally empty shell has one too.", "Energies are from the Fermi level, and states are counted down to −12 eV, or −17 for Sc 3d, Ge 4s, Ge 4p and C 2p. A shell may have gaps between its marks, so its centre is a mean and needn't be a level. Weight in a distant band can pull a mark far out, and the centre too.", "Densities of states are of both spins, and are converged to about 5%, except beside narrow peaks and in dips. Those at the Fermi level are averaged over about 0.1 eV, so beside a steep edge they take in its tail.", "The rest of the states lies in shells that aren't named, such as most elements' outer s, or in no orbital, as between the atoms. Most metals' empty p shells aren't projected on, so their neighbours' counts and shares take in part of that weight.", "The d shell of Sc is wide enough to take in part of the neighbours' states, so its weight in the filled states and at the Fermi level can be too high.", "The remaining notes are on the crystal's structure and ground state.", "r²SCAN puts the magnetic metals Cr, Fe and Co too low in energy beside many of their compounds, so one that has been made can seem unstable, most of all where that element is among its competing phases."], "caution": "The crystal's structure or ground state is in some doubt; see the notes after the results.", "values": {"filled_shells": {"Sc 3d": {"electrons_per_atom": 1.9, "centre_eV": -2.51, "lower_mark_eV": null, "upper_mark_eV": -0.4}, "Co 3d": {"electrons_per_atom": 7.8, "centre_eV": -2.5, "lower_mark_eV": -4.8, "upper_mark_eV": -0.9}, "Ge 4s": {"electrons_per_atom": 1.4, "centre_eV": -9.47, "lower_mark_eV": -11.0, "upper_mark_eV": -5.5}, "Ge 4p": {"electrons_per_atom": 3.1, "centre_eV": -3.63, "lower_mark_eV": -6.5, "upper_mark_eV": -1.4}, "C 2p": {"electrons_per_atom": 3.3, "centre_eV": -4.53, "lower_mark_eV": -5.7, "upper_mark_eV": -2.0}}, "states_at_the_fermi_level_per_eV_per_atom": 0.54, "mean_states_per_eV_per_atom_in_ranges_from_the_fermi_level": {"−1.5 to 0 eV": 0.58, "−0.3 to 0 eV": 0.48, "0 to 0.3 eV": 0.59, "0 to 1.5 eV": 0.56}, "shares_at_the_fermi_level_percent": {"Co 3d": 43, "Sc 3d": 35, "Ge 4p": 11, "C 2p": 6, "Ge 4s": 1, "the rest": 4}, "states_at_the_fermi_level_per_eV_per_atom_of_its_element": {"Sc 3d": 0.66, "Co 3d": 0.82, "Ge 4s": 0.016, "Ge 4p": 0.22, "C 2p": 0.22}}, "structure": {"cell": {"a": 10.295, "b": 3.725, "c": 6.501, "beta": 126.97}, "sites": [["Sc", "4i", 0.4409, 0, 0.7145], ["Co", "4i", 0.1952, 0, 0.0834], ["Ge", "4i", 0.1546, 0, 0.6846], ["C", "2a", 0, 0, 0]], "relaxed_in": "r²SCAN", "starting_structure": "a calculated one from the Alexandria database"}, "ground_state": {"method": "r²SCAN", "program": "our DFT code", "energy_above_hull_meV_per_atom": 28, "magnetic_order": "antiferromagnetic"}, "notes_on_the_results": {"notes": ["Part of Sc 3d lies far down, among the s bands, which pull its lower mark down to −7.7 eV, so that isn't given as a value.", "Within 1.5 eV of the Fermi level the density of states, per eV and atom and averaged over about 0.1 eV, is highest (0.85) at +0.50 eV. Within 1.5 eV of the Fermi level it is lowest (0.20) at the upper end of that range.", "The remaining notes are on the crystal's structure and ground state.", "DFT often gives a metal weak moments that the real one lacks, so this one's may not be real."]}, "run_times": {"this_property": ["Our DFT code, r²SCAN single point with density of states (14 atoms, 400 k-points, 2,527-point k-mesh for the density of states, spin-polarised): 96 s on 16 vCPUs (AMD EPYC)."]}}